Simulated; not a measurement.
{"formula": "SbO(PO4)", "space_group": "C2/c", "property": "large polarons", "method": {"name": "r²SCAN, by Fröhlich's model and Feynman's solution of it, from the band masses, the Born charges and the vibrations at Γ", "program": "dft", "known_error": "In our tests on six simple semiconductors and halides, the electrons' coupling lay within 20% of the value that follows from measurements in five (listed by Devreese, arXiv:cond-mat/0004497) and was half of it in CuCl (whose measured phonon we took from memory), and holes, edges of d or f bands and compounds of Pb, Bi or Po weren't tested."}, "notes": ["Spin–orbit coupling is left out. Where the edge is made of the p, d or f levels of Sb, it can change a mass severalfold, and the other values change with the mass.", "Masses are in electron masses, at the polar phonons' energy from each band edge, and α is the Fröhlich coupling. The model leaves out short-range forces, which can trap a carrier whatever its α.", "The remaining notes are on the crystal's structure and ground state.", "The gap in r²SCAN is typically 20 to 30% too narrow, by our tests."], "caution": "The crystal's structure or ground state is in some doubt; see the notes after the results.", "values": {"electron_frohlich_coupling": 2.13, "electron_polaron_binding_meV": 162, "electron_polaron_mass_m_e": 0.96, "hole_frohlich_coupling": null, "hole_polaron_binding_meV": null, "hole_polaron_mass_m_e": null, "mean_longitudinal_polar_phonon_meV": 74}, "structure": {"cell": {"a": 6.793, "b": 8.09, "c": 7.059, "beta": 115.98}, "sites": [["Sb", "4a", 0, 0, 0], ["P", "4e", 0, 0.3322, 0.25], ["O", "4e", 0, 0.9097, 0.25], ["O", "8f", 0.0904, 0.2233, 0.1272], ["O", "8f", 0.1837, 0.4424, 0.4034]], "relaxed_in": "r²SCAN", "starting_structure": "a measured one from the Crystallography Open Database"}, "ground_state": {"method": "r²SCAN", "program": "dft", "energy_above_hull_meV_per_atom": 0, "magnetic_order": "none"}, "notes_on_the_results": {"notes": ["ε∞ is 3.03 and ε₀ is 7.12, and 1/ε∞ − 1/ε₀, as a mean over directions, is 0.189. The longitudinal polar modes that screen most lie between 36 and 147 meV. One mean stands for them only roughly.", "Electrons, at Γ: the conductivity mass is 0.63, and α uses ⟨√m⟩² = 0.64. Summed over the polar modes, α is 2.13, and with a mean phonon of 74 meV the length √(ħ/2mω) is 9.0 Å. The polaron is bound by 162 meV, and its mass is 0.96.", "Holes, at Γ: the conductivity mass is 3.0, and α uses ⟨√m⟩² = 3.4. Summed over the polar modes, α is 4.91, and with a mean phonon of 74 meV the length √(ħ/2mω) is 3.9 Å. The polaron is bound by 391 meV, and its mass is 13. So heavy a carrier, with so short a length, may really be a small polaron, which this model doesn't describe. None of these numbers for the holes counts as a value, since in r²SCAN another valley, or a flat stretch of the band, lies within 0.05 eV of their edge, and the model leaves that out.", "The remaining notes are on the crystal's structure and ground state.", "Learned potentials relaxed some other structures of this formula and put them higher, and DFT didn't calculate them, so one may still be lower."]}, "run_times": {"this_property": ["r²SCAN DFPT Γ-point phonons, permittivity and Born charges with their ground state (14 atoms, 63 k-points, 192-point k-mesh for the field's response in a reduced basis): 7.0 min on 16 vCPUs (AMD EPYC).", "r²SCAN single point with band energies (14 atoms, 63 k-points, bands at 105 k-points): 7 s on 16 vCPUs (AMD EPYC).", "r²SCAN single point with band energies, 3 runs (14 atoms, 63 k-points): from 5 s (bands at 22 k-points) to 7 s (bands at 7 k-points) on 4 vCPUs (AMD EPYC), summing to 17 s.", "Together these used 1.9 vCPU-hours."]}}